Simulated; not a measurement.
{"material": "Pt(001) on SrO(001) (rock salt structure)", "family": "metal films on oxides and halides", "design": {"metal": "Pt(001)", "substrate": "SrO(001)"}, "interface": "Pt(001) on SrO(001) (rock salt structure)", "metal_structure": "fcc", "model": "A clean film on a clean face, at 0 K. It is strained to a common cell with at least six of its atoms to a layer, and never to a smaller one or a multiple of that, even where the two lattices match, so it usually meets the face at many different sites. The work of adhesion is the work to part them, or twice the metal's surface energy if that is less. The contact angle follows from it by the Young–Dupré equation.", "method": "r²SCAN+rVV10 with PAW at 450 eV, in the DFT code. The learned potential PET-MAD searched for the face's reconstruction and the film's placing, and DFT relaxed the lowest that it found, with the ceramic's lower half held and the film's outer layers rigid. There is no dipole correction. Each material's crystal and surface energy, and an insulator's band edges, were calculated once beforehand, and aren't among this design's timed runs.", "check_against_measurements": {"summary": "The work of adhesion was compared with published wetting, mostly read at second hand (Harding 1970, Ogino 1973, Li 1992, Gladkikh 2015, and others). Nearly all is of liquid drops, whose works were divided by 0.78, the median ratio of the liquids' measured tensions to the calculated surface energies. On 46 pairs, changes were 0.73 J/m² off, against 0.84 for predicting none, but changes of substrate alone were no better than predicting none, and Fe, Co and Ni on silica came out about 1 J/m² too low. So the least change is supported only for a change of metal. A single contact angle, fitted to all pairs, does better, at 0.60. Pairs that reacted in the laboratory were left out, though some are allowed here, such as Ti on MgO. The angle was not scored, and the height and the barrier are unchecked. Three pairs that were found later, on Y₂O₃ and BaTiO₃, were missed by 0.4 to 0.6 J/m², and leave those figures nearly as they are. Only 16 of the listed crystals were compared, so the rest are unchecked, as are films of Sb, Bi and compounds.", "properties": {"work of adhesion": {"bar": "missed, with an error in a change of 0.73 J/m² where at most 0.45 was allowed, and 73% of signs right where 80% were needed", "least_change_taken_as_resolved": "0.8 J/m²"}}, "failed": {"a work of adhesion's change between two substrates": "an error in a change of 0.68 J/m², against a bar of 0.45 and 0.60 for predicting no change"}}, "work_of_adhesion_J_per_m2": 1.34, "work_to_part_J_per_m2": 1.34, "work_to_part_before_sides_relax_J_per_m2": 1.83, "work_to_part_by_PET_MAD_J_per_m2": 0.82, "given_back_as_sides_relax_J_per_m2": {"film": 0.23, "ceramic": 0.27}, "contact_angle_degrees": 118, "metal_surface_energy_J_per_m2": 2.5, "ceramic_surface_energy_mean_of_both_faces_J_per_m2": 0.76, "first_layer_above_highest_ceramic_atom_angstrom": 2.48, "first_layer_to_nearest_ceramic_atom": {"Pt–O": {"least_angstrom": 2.08, "mean_angstrom": 3.16, "film_atoms": 9, "film_atoms_near_the_least": 2, "near_means_within_angstrom": 0.35}, "Pt–Sr": {"least_angstrom": 2.99, "mean_angstrom": 3.18, "film_atoms": 9, "film_atoms_near_the_least": 8, "near_means_within_angstrom": 0.35}}, "in_the_top_angstrom_of_a_cell_of_the_bare_face": "1 Sr and 1 O", "area_angstrom2": 66.1, "film_principal_strains": [-0.024, -0.024], "angle_as_laid_between_film_shortest_in_plane_bond_and_face_shortest_repeat_degrees": 26.6, "k_mesh": [3, 3, 1], "electron_barrier_with_HSE06_edges_eV": 2.98, "ceramic_HSE06_gap_on_its_mesh_eV": 4.79, "barrier_range_over_the_middle_atoms_eV": 0.67, "barrier_definition": "The bulk's HSE06 conduction edge, lined up on the electrostatic potential at the slab's middle atoms, less the slab's r²SCAN+rVV10 Fermi level. The range is the span of those atoms' line-ups. That span is between single sites of a thin, relaxed slab, and isn't the mean's error. In 173 test designs the innermost atoms alone moved the mean by at most about 0.25 eV.", "bulk_HSE06_and_r2SCAN_edges_seconds_on_16_CPUs": 6, "structure_relaxed_by_PET_MAD": {"cell_angstrom": [[3.635, 7.269, 0.0], [-7.269, 3.635, 0.0], [0.0, 0.0, 27.691]], "elements": ["O", "O", "O", "O", "O", "Sr", "Sr", "Sr", "Sr", "Sr", "O", "O", "O", "O", "O", "Sr", "Sr", "Sr", "Sr", "Sr", "O", "O", "O", "O", "O", "Sr", "Sr", "Sr", "Sr", "Sr", "O", "O", "O", "O", "O", "Sr", "Sr", "Sr", "Sr", "Sr", "Pt", "Pt", "Pt", "Pt", "Pt", "Pt", "Pt", "Pt", "Pt", "Pt", "Pt", "Pt", "Pt", "Pt", "Pt", "Pt", "Pt", "Pt", "Pt", "Pt", "Pt", "Pt", "Pt", "Pt", "Pt", "Pt", "Pt", "Pt", "Pt", "Pt", "Pt", "Pt", "Pt", "Pt", "Pt", "Pt"], "positions_angstrom": [[-1.817, 5.451, 5.555], [-1.817, 9.086, 5.555], [-5.452, 5.451, 5.555], [1.817, 5.451, 5.555], [-1.817, 1.817, 5.555], [-3.635, 3.634, 5.5], [-3.635, 7.269, 5.5], [-3.635, 10.904, 5.5], [-0.0, 3.634, 5.5], [-0.0, 7.269, 5.5], [-3.635, 3.635, 8.036], [-3.635, 7.27, 8.036], [0.0, 0.0, 8.036], [-0.0, 3.635, 8.036], [0.0, 7.27, 8.036], [-1.817, 5.452, 8.036], [-1.817, 9.087, 8.036], [-5.452, 5.452, 8.036], [1.817, 5.452, 8.036], [-1.817, 1.817, 8.036], [-1.814, 5.454, 10.659], [-1.752, 9.087, 10.665], [-5.42, 5.428, 10.615], [1.794, 5.482, 10.615], [-1.874, 1.823, 10.666], [-3.639, 3.641, 10.649], [-3.634, 7.263, 10.618], [0.002, 0.001, 10.619], [0.003, 3.645, 10.616], [0.01, 7.266, 10.65], [-3.717, 3.641, 13.508], [-3.607, 7.238, 13.011], [-7.262, 3.638, 13.01], [-0.013, 3.678, 13.009], [0.097, 7.284, 13.503], [-1.813, 5.454, 13.336], [-1.957, 9.114, 13.287], [-5.471, 5.542, 13.294], [1.845, 5.369, 13.295], [-1.664, 1.795, 13.286], [-3.027, 6.095, 16.192], [-0.57, 4.86, 16.197], [-5.428, 7.302, 16.224], [-3.954, 3.612, 15.564], [-1.706, 2.359, 16.233], [-6.519, 4.8, 16.186], [-1.887, 8.596, 16.238], [0.352, 7.331, 15.557], [-4.344, 9.81, 16.17], [-3.634, 7.92, 18.2], [-1.17, 6.706, 18.149], [1.215, 5.528, 18.169], [-4.803, 5.441, 18.174], [-2.428, 4.251, 18.147], [0.042, 3.048, 18.2], [-6.01, 3.07, 18.193], [-3.612, 1.842, 18.095], [-1.21, 0.625, 18.198], [-3.002, 6.09, 20.228], [-0.578, 4.878, 20.228], [-5.425, 7.301, 20.228], [-4.213, 3.666, 20.228], [-1.79, 2.455, 20.228], [-6.636, 4.878, 20.228], [-1.79, 8.513, 20.228], [0.633, 7.301, 20.228], [-4.213, 9.724, 20.228], [-3.607, 7.907, 22.191], [-1.184, 6.695, 22.191], [1.239, 5.484, 22.191], [-4.819, 5.484, 22.191], [-2.396, 4.272, 22.191], [0.027, 3.061, 22.191], [-6.031, 3.061, 22.191], [-3.607, 1.849, 22.191], [-1.184, 0.638, 22.191]]}, "structure_relaxed_by_DFT": {"cell_angstrom": [[3.635, 7.269, 0.0], [-7.269, 3.635, 0.0], [0.0, 0.0, 27.691]], "elements": ["O", "O", "O", "O", "O", "Sr", "Sr", "Sr", "Sr", "Sr", "O", "O", "O", "O", "O", "Sr", "Sr", "Sr", "Sr", "Sr", "O", "O", "O", "O", "O", "Sr", "Sr", "Sr", "Sr", "Sr", "O", "O", "O", "O", "O", "Sr", "Sr", "Sr", "Sr", "Sr", "Pt", "Pt", "Pt", "Pt", "Pt", "Pt", "Pt", "Pt", "Pt", "Pt", "Pt", "Pt", "Pt", "Pt", "Pt", "Pt", "Pt", "Pt", "Pt", "Pt", "Pt", "Pt", "Pt", "Pt", "Pt", "Pt", "Pt", "Pt", "Pt", "Pt", "Pt", "Pt", "Pt", "Pt", "Pt", "Pt"], "positions_angstrom": [[-1.817, 5.451, 5.555], [-1.817, 9.086, 5.555], [-5.452, 5.451, 5.555], [1.817, 5.451, 5.555], [-1.817, 1.817, 5.555], [-3.635, 3.634, 5.5], [-3.635, 7.269, 5.5], [-3.635, 10.904, 5.5], [-0.0, 3.634, 5.5], [-0.0, 7.269, 5.5], [-3.635, 3.635, 8.036], [-3.635, 7.27, 8.036], [0.0, 0.0, 8.036], [0.0, 3.635, 8.036], [0.0, 7.27, 8.036], [-1.817, 5.452, 8.036], [-1.817, 9.087, 8.036], [-5.452, 5.452, 8.036], [1.817, 5.452, 8.036], [-1.817, 1.817, 8.036], [-1.815, 5.456, 10.679], [-1.753, 9.09, 10.684], [-5.424, 5.428, 10.638], [1.794, 5.483, 10.637], [-1.877, 1.821, 10.684], [-3.639, 3.645, 10.618], [-3.634, 7.268, 10.592], [0.002, 0.003, 10.599], [0.005, 3.644, 10.591], [0.009, 7.266, 10.618], [-3.731, 3.643, 13.544], [-3.607, 7.237, 12.978], [-7.266, 3.639, 12.995], [-0.019, 3.68, 12.976], [0.108, 7.279, 13.547], [-1.813, 5.458, 13.281], [-1.952, 9.113, 13.246], [-5.477, 5.547, 13.244], [1.85, 5.371, 13.245], [-1.672, 1.803, 13.246], [-3.019, 6.104, 16.13], [-0.588, 4.842, 16.13], [-5.434, 7.297, 16.131], [-4.058, 3.642, 15.603], [-1.749, 2.396, 16.184], [-6.582, 4.836, 16.122], [-1.856, 8.549, 16.184], [0.45, 7.302, 15.604], [-4.285, 9.759, 16.115], [-3.64, 7.906, 18.129], [-1.169, 6.691, 18.082], [1.21, 5.518, 18.075], [-4.81, 5.436, 18.08], [-2.44, 4.249, 18.078], [0.038, 3.047, 18.128], [-6.006, 3.068, 18.093], [-3.618, 1.833, 18.022], [-1.222, 0.612, 18.094], [-3.012, 6.079, 20.109], [-0.588, 4.868, 20.109], [-5.435, 7.291, 20.109], [-4.223, 3.656, 20.109], [-1.8, 2.444, 20.109], [-6.646, 4.868, 20.109], [-1.8, 8.502, 20.109], [0.623, 7.291, 20.109], [-4.223, 9.714, 20.109], [-3.617, 7.897, 22.072], [-1.194, 6.685, 22.072], [1.229, 5.473, 22.072], [-4.829, 5.473, 22.072], [-2.406, 4.262, 22.072], [0.017, 3.05, 22.072], [-6.04, 3.05, 22.072], [-3.617, 1.839, 22.072], [-1.194, 0.627, 22.072]]}, "notes_on_the_results": {"warnings": ["The ceramic's top, from which the height is taken, is at its highest O, and 0.39 Å above the bare face's. Of the atoms in its outer 1 Å, 2 of 5 O have risen by 0.44 to 0.45 Å, 1 of 5 Sr has risen by 0.12 Å and 3 of 5 O have sunk by 0.10 to 0.12 Å. The rest have kept their heights within 0.1 Å."]}, "run_times": ["search of a film's placings with PET-MAD (76 atoms): 52 s on 16 vCPUs (Intel Xeon).", "r²SCAN+rVV10 relaxation of a slab, 5 runs (36 to 76 atoms): 31 to 271 s each on 16 vCPUs (AMD EPYC, Intel Xeon).", "r²SCAN+rVV10 levels of a slab (76 atoms): 51 s on 16 vCPUs (AMD EPYC)."]}